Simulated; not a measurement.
{"material": "GdSi₂ on AlAs(001)", "family": "metallic compounds on III–V and II–VI semiconductors", "design": {"semiconductor": "AlAs", "face": "(001)", "contact": "GdSi2"}, "name": "GdSi₂ on AlAs(001)", "semiconductor": "AlAs", "semiconductor_face": "(001)", "contact": "GdSi2", "contact_structure": "ThSi₂ type", "contact_space_group": "I4_1/amd", "spin": "none, so any magnetic order is left out", "terminating_element": null, "segregated_element": null, "method": "Periodic cells of alternating semiconductor and contact, each with two interfaces and its own orientation of the contact, which takes the strain. The learned potential PET-MAD chose each cell's endings and arrangement. Our DFT code then relaxed all but the semiconductor's middle in r²SCAN (PAW, 480 eV). A barrier joins r²SCAN's Fermi level to the bulk's HSE06 band edges through the electrostatic potential in that middle, with spin–orbit coupling in the valence edge. It and the interface energy are means of the cell's two interfaces. The interface energy is against the bulk semiconductor and the strained contact, whose strain energy is the learned potential's, at the chemical potentials given, which are in the middle of any range that is left free, and against the pure element for any added atoms. That with no reservoir has each cell at the potentials that favour it least, of those that the two crystals allow. A relaxation has settled once its forces are under 0.12 eV/Å and the next step promises under 0.03 eV, or once they are under 0.35 eV/Å and two steps have gained under 0.03 eV.", "check_against_measurements": {"summary": "This method failed its comparison with measurements on such contacts. Against 47 published barriers of cleanly laid contacts on III–V crystals, nearly all pure metals and two on an antimony-covered face, it was 0.30 eV off (root mean square), and 0.19 eV too low on average. The difference between two contacts on one crystal was 0.22 eV off, which is worse than the 0.17 eV of predicting none, though the difference between two semiconductors under one metal did beat that. These compounds, the ordered alloys and interface energies are unchecked. So these values are this method's, and aren't known to be a real contact's.", "properties": {}}, "known_limit": "Where our DFT code holds a lanthanide's 4f shell in the core, it uses pslibrary's PAW files with an added f projector. That projector was set by agreement with VASP, so a repeat in VASP isn't wholly independent.", "notes": ["arsenic's chemical potential is against its layers as r²SCAN relaxed them, which lie much further apart than in grey arsenic", "the 4f electrons of Gd are held in the core, as for a trivalent atom", "every interface is clean and at 0 K; the search lets the outer 3 to 4 Å of each crystal mix, which for a reactive metal can take up most or all of the contact, as that may be only 11 Å thick", "the search is short and can miss the lowest arrangement, and the barriers have no image lowering or band bending", "the k-mesh is shifted to leave out the zone's centre, so states at a band's very edge aren't sampled; a negative barrier means that the Fermi level lies in the band, and its size is rough", "VASP supplied the band edges' small steps from the k-mesh to the true extrema, and the spin–orbit shift", "the learned potential was given Y in place of Gd"], "caution": "Some of these results are doubtful; see the notes after them.", "electron_barrier_eV": 1.06, "hole_barrier_eV": 0.93, "hse06_band_gap_eV": 1.99, "interface_energy_J_per_m2": -0.18, "interface_energy_with_no_reservoir_J_per_m2": 0.77, "values_are": "means over the cells", "cells_without_a_result": 0, "barrier_standard_error_eV": 0.62, "barrier_standard_error_is": "from these cells' scatter", "chemical_potentials_against_the_elements_eV": {"Al": -0.63, "As": -0.63, "Gd": -0.92, "Si": -0.46}, "cells": [{"contact_face": "(001)", "contact_strains_percent": [-1.1, -1.1], "area_angstrom2": 64.4, "formula": "Al32As36Gd20Si32", "electron_barrier_eV": 1.68, "hole_barrier_eV": 0.31, "interface_energy_J_per_m2": -0.17, "k_mesh": [4, 4, 1], "largest_force_eV_per_angstrom": 0.101, "relaxation_settled": true, "thickest_mixed_layer_angstrom": 0.0, "contact_atoms": 52, "contact_atoms_over_3.6_angstrom_from_the_semiconductors": 44, "structure_from_the_learned_potential": {"lattice_angstrom": [[8.028, 0.0, 0.0], [0.0, 8.028, 0.0], [2.125, -1.891, 40.714]], "species": ["Si", "Si", "Si", "Si", "Si", "Si", "Si", "Si", "Gd", "Gd", "Gd", "Gd", "As", "As", "As", "As", "Al", "Al", "Al", "Al", "As", "As", "As", "As", "Al", "Al", "Al", "Al", "As", "As", "As", "As", "Al", "Al", "Al", "Al", "As", "As", "As", "As", "Al", "Al", "Al", "Al", "As", "As", "As", "As", "Al", "Al", "Al", "Al", "As", "As", "As", "As", "Al", "Al", "Al", "Al", "As", "As", "As", "As", "Al", "Al", "Al", "Al", "As", "As", "As", "As", "Al", "Al", "Al", "Al", "As", "As", "As", "As", "Gd", "Gd", "Gd", "Gd", "Si", "Si", "Si", "Si", "Si", "Si", "Si", "Si", "Gd", "Gd", "Gd", "Gd", "Si", "Si", "Si", "Si", "Si", "Si", "Si", "Si", "Gd", "Gd", "Gd", "Gd", "Si", "Si", "Si", "Si", "Si", "Si", "Si", "Si", "Gd", "Gd", "Gd", "Gd"], "cartesian_positions_angstrom": [[3.882, 6.009, -15.677], [3.882, 1.996, -15.677], [7.896, 6.009, -15.677], [7.896, 1.996, -15.677], [1.875, 2.001, -14.405], [5.888, 6.015, -14.405], [1.875, 6.015, -14.405], [5.888, 2.001, -14.405], [3.874, 4.008, -13.344], [3.874, 8.022, -13.344], [7.888, 8.022, -13.344], [7.888, 4.008, -13.344], [4.022, 2.004, -11.369], [4.022, 6.018, -11.369], [0.008, 2.004, -11.369], [0.008, 6.018, -11.369], [6.027, 2.007, -9.972], [6.027, 6.021, -9.972], [2.014, 6.021, -9.972], [2.014, 2.007, -9.972], [6.02, 4.013, -8.515], [6.02, 8.027, -8.515], [2.006, 4.013, -8.515], [2.006, 8.027, -8.515], [4.012, 4.014, -7.108], [8.026, 4.014, -7.108], [8.026, 8.028, -7.108], [4.012, -0.0, -7.108], [4.014, 6.021, -5.67], [4.014, 2.007, -5.671], [8.028, 6.021, -5.67], [8.028, 2.007, -5.671], [6.021, 2.007, -4.257], [6.021, 6.021, -4.257], [2.007, 2.007, -4.257], [2.007, 6.021, -4.257], [6.021, 4.014, -2.838], [6.021, 0.0, -2.838], [2.007, 4.014, -2.838], [2.007, 0.0, -2.838], [0.0, 0.0, -1.419], [0.0, 4.014, -1.419], [4.014, 0.0, -1.419], [4.014, 4.014, -1.419], [0.0, 2.007, 0.0], [0.0, 6.021, 0.0], [4.014, 2.007, 0.0], [4.014, 6.021, 0.0], [2.007, 6.021, 1.419], [2.007, 2.007, 1.419], [6.021, 6.021, 1.419], [6.021, 2.007, 1.419], [2.007, 0.0, 2.838], [2.007, 4.014, 2.838], [6.021, 0.0, 2.838], [6.021, 4.014, 2.838], [4.014, 4.014, 4.257], [4.014, 0.0, 4.257], [8.028, 4.014, 4.257], [8.028, 0.0, 4.257], [4.014, 6.02, 5.671], [4.014, 2.006, 5.671], [8.028, 6.02, 5.671], [8.028, 2.006, 5.671], [6.021, 2.007, 7.108], [2.007, 2.007, 7.108], [6.021, 6.021, 7.108], [2.007, 6.021, 7.108], [6.022, -0.0, 8.514], [2.008, 4.013, 8.514], [6.022, 4.013, 8.514], [2.008, -0.0, 8.514], [4.016, 4.006, 9.97], [0.002, 4.006, 9.97], [4.016, 8.02, 9.97], [0.002, 8.02, 9.97], [4.008, 6.011, 11.365], [8.022, 6.011, 11.365], [4.008, 1.997, 11.365], [8.022, 1.997, 11.365], [2.005, 6.136, 13.339], [6.019, 6.136, 13.339], [2.005, 2.123, 13.339], [6.019, 2.123, 13.339], [8.024, 0.104, 14.4], [4.01, 4.118, 14.4], [8.024, 4.118, 14.4], [4.01, 0.104, 14.4], [8.024, 6.123, 15.679], [4.01, 6.123, 15.679], [8.024, 2.109, 15.679], [4.01, 2.109, 15.679], [2.002, 4.114, 16.829], [2.002, 0.1, 16.829], [6.015, 4.114, 16.829], [6.015, 0.1, 16.829], [4.007, 6.114, 18.008], [4.007, 2.101, 18.008], [8.021, 6.114, 18.008], [8.021, 2.101, 18.008], [6.014, 2.115, 19.187], [6.014, 6.129, 19.187], [2.001, 2.115, 19.187], [2.001, 6.129, 19.187], [8.021, 4.118, 20.358], [8.021, 0.105, 20.358], [4.007, 4.118, 20.358], [4.007, 0.105, 20.358], [6.02, 2.111, 21.528], [6.02, 6.125, 21.528], [2.006, 2.111, 21.528], [2.006, 6.125, 21.528], [6.011, 4.117, 22.709], [6.011, 0.104, 22.709], [1.998, 4.117, 22.709], [1.998, 0.104, 22.709], [4.004, 2.112, 23.878], [4.004, 6.126, 23.878], [8.018, 2.112, 23.878], [8.018, 6.126, 23.878]]}, "structure_relaxed_in_r2scan": {"lattice_angstrom": [[8.028, 0.0, 0.0], [0.0, 8.028, 0.0], [2.145, -1.878, 41.001]], "species": ["Si", "Si", "Si", "Si", "Si", "Si", "Si", "Si", "Gd", "Gd", "Gd", "Gd", "As", "As", "As", "As", "Al", "Al", "Al", "Al", "As", "As", "As", "As", "Al", "Al", "Al", "Al", "As", "As", "As", "As", "Al", "Al", "Al", "Al", "As", "As", "As", "As", "Al", "Al", "Al", "Al", "As", "As", "As", "As", "Al", "Al", "Al", "Al", "As", "As", "As", "As", "Al", "Al", "Al", "Al", "As", "As", "As", "As", "Al", "Al", "Al", "Al", "As", "As", "As", "As", "Al", "Al", "Al", "Al", "As", "As", "As", "As", "Gd", "Gd", "Gd", "Gd", "Si", "Si", "Si", "Si", "Si", "Si", "Si", "Si", "Gd", "Gd", "Gd", "Gd", "Si", "Si", "Si", "Si", "Si", "Si", "Si", "Si", "Gd", "Gd", "Gd", "Gd", "Si", "Si", "Si", "Si", "Si", "Si", "Si", "Si", "Gd", "Gd", "Gd", "Gd"], "cartesian_positions_angstrom": [[3.888, 6.01, -15.755], [3.888, 1.996, -15.755], [7.902, 6.01, -15.755], [7.902, 1.996, -15.755], [1.883, 2.006, -14.446], [5.896, 6.02, -14.446], [1.883, 6.02, -14.446], [5.896, 2.006, -14.446], [3.889, 4.01, -13.346], [3.889, 8.023, -13.346], [7.902, 8.023, -13.346], [7.902, 4.01, -13.346], [4.016, 2.002, -11.349], [4.016, 6.016, -11.349], [0.002, 2.002, -11.349], [0.002, 6.016, -11.349], [6.022, 2.005, -9.943], [6.022, 6.019, -9.943], [2.008, 6.019, -9.942], [2.008, 2.005, -9.943], [6.018, 4.012, -8.513], [6.018, 8.026, -8.513], [2.004, 4.012, -8.513], [2.004, 8.026, -8.513], [4.012, 4.013, -7.098], [8.026, 4.013, -7.098], [8.026, 8.026, -7.098], [4.012, -0.001, -7.098], [4.013, 6.02, -5.676], [4.013, 2.006, -5.676], [8.027, 6.02, -5.676], [8.027, 2.006, -5.676], [6.021, 2.007, -4.257], [6.021, 6.021, -4.257], [2.007, 2.007, -4.257], [2.007, 6.021, -4.257], [6.021, 4.014, -2.838], [6.021, 0.0, -2.838], [2.007, 4.014, -2.838], [2.007, 0.0, -2.838], [0.0, 0.0, -1.419], [0.0, 4.014, -1.419], [4.014, 0.0, -1.419], [4.014, 4.014, -1.419], [0.0, 2.007, 0.0], [0.0, 6.021, 0.0], [4.014, 2.007, 0.0], [4.014, 6.021, 0.0], [2.007, 6.021, 1.419], [2.007, 2.007, 1.419], [6.021, 6.021, 1.419], [6.021, 2.007, 1.419], [2.007, 0.0, 2.838], [2.007, 4.014, 2.838], [6.021, 0.0, 2.838], [6.021, 4.014, 2.838], [4.014, 4.014, 4.257], [4.014, 0.0, 4.257], [8.028, 4.014, 4.257], [8.028, 0.0, 4.257], [4.013, 6.02, 5.667], [4.013, 2.007, 5.667], [8.027, 6.02, 5.667], [8.027, 2.007, 5.667], [6.02, 2.006, 7.08], [2.006, 2.006, 7.08], [6.02, 6.02, 7.08], [2.006, 6.02, 7.08], [6.019, -0.0, 8.486], [2.006, 4.013, 8.486], [6.019, 4.013, 8.486], [2.006, -0.0, 8.486], [4.012, 4.008, 9.906], [-0.001, 4.008, 9.906], [4.012, 8.022, 9.906], [-0.001, 8.022, 9.906], [4.006, 6.014, 11.299], [8.02, 6.014, 11.299], [4.006, 2.001, 11.299], [8.02, 2.001, 11.299], [1.998, 6.118, 13.282], [6.012, 6.118, 13.282], [1.998, 2.105, 13.282], [6.012, 2.104, 13.282], [8.014, 0.096, 14.36], [4.001, 4.11, 14.36], [8.014, 4.11, 14.36], [4.001, 0.096, 14.36], [8.018, 6.118, 15.658], [4.004, 6.118, 15.658], [8.018, 2.104, 15.658], [4.004, 2.104, 15.658], [2.0, 4.107, 16.856], [2.0, 0.093, 16.856], [6.014, 4.107, 16.856], [6.014, 0.093, 16.856], [4.005, 6.115, 17.987], [4.005, 2.101, 17.987], [8.018, 6.115, 17.987], [8.018, 2.101, 17.987], [6.012, 2.113, 19.233], [6.012, 6.127, 19.233], [1.998, 2.113, 19.233], [1.998, 6.127, 19.233], [8.024, 4.122, 20.433], [8.024, 0.109, 20.433], [4.011, 4.122, 20.433], [4.011, 0.109, 20.433], [6.02, 2.122, 21.637], [6.02, 6.136, 21.637], [2.006, 2.122, 21.637], [2.006, 6.136, 21.637], [6.027, 4.129, 22.9], [6.027, 0.116, 22.9], [2.014, 4.129, 22.9], [2.014, 0.116, 22.9], [4.025, 2.123, 24.032], [4.025, 6.137, 24.032], [8.039, 2.123, 24.032], [8.039, 6.137, 24.032]]}}, {"contact_face": "(001)", "contact_strains_percent": [-1.1, -1.1], "area_angstrom2": 80.6, "formula": "Al40As45Gd34Si50", "electron_barrier_eV": 0.44, "hole_barrier_eV": 1.55, "interface_energy_J_per_m2": -0.18, "k_mesh": [4, 4, 1], "largest_force_eV_per_angstrom": 0.108, "relaxation_settled": true, "thickest_mixed_layer_angstrom": 0.0, "contact_atoms": 84, "contact_atoms_over_3.6_angstrom_from_the_semiconductors": 69, "structure_from_the_learned_potential": {"lattice_angstrom": [[4.014, 8.028, 0.0], [-8.028, 4.014, 0.0], [-2.061, 4.088, 45.291]], "species": ["Si", "Si", "Si", "Si", "Si", "Si", "Si", "Si", "Si", "Si", "Gd", "Gd", "Gd", "Gd", "Gd", "Gd", "Gd", "As", "As", "As", "As", "As", "Al", "Al", "Al", "Al", "Al", "As", "As", "As", "As", "As", "Al", "Al", "Al", "Al", "Al", "As", "As", "As", "As", "As", "Al", "Al", "Al", "Al", "Al", "As", "As", "As", "As", "As", "Al", "Al", "Al", "Al", "Al", "As", "As", "As", "As", "As", "Al", "Al", "Al", "Al", "Al", "As", "As", "As", "As", "As", "Al", "Al", "Al", "Al", "Al", "As", "As", "As", "As", "As", "Al", "Al", "Al", "Al", "Al", "As", "As", "As", "As", "As", "Al", "Al", "Al", "Al", "Al", "As", "As", "As", "As", "As", "Gd", "Gd", "Gd", "Gd", "Gd", "Gd", "Gd", "Si", "Si", "Si", "Si", "Si", "Si", "Si", "Si", "Si", "Si", "Gd", "Gd", "Gd", "Gd", "Gd", "Si", "Si", "Si", "Si", "Si", "Si", "Si", "Si", "Si", "Si", "Gd", "Gd", "Gd", "Gd", "Gd", "Si", "Si", "Si", "Si", "Si", "Si", "Si", "Si", "Si", "Si", "Gd", "Gd", "Gd", "Gd", "Gd", "Si", "Si", "Si", "Si", "Si", "Si", "Si", "Si", "Si", "Si", "Gd", "Gd", "Gd", "Gd", "Gd"], "cartesian_positions_angstrom": [[-6.338, 5.106, -16.226], [2.412, 6.757, -16.211], [-3.093, 7.57, -16.223], [-0.798, 4.31, -16.22], [0.028, 9.952, -15.978], [-4.337, 9.157, -14.993], [0.435, 2.707, -14.992], [-1.945, 5.939, -14.905], [1.235, 8.325, -14.676], [-5.188, 3.551, -14.667], [-3.98, 11.957, -14.185], [-4.755, 6.415, -14.165], [0.855, 5.442, -14.11], [-2.324, 3.149, -13.775], [-1.607, 8.726, -13.706], [1.822, 8.009, -11.814], [-5.794, 4.004, -11.808], [-0.072, 2.035, -11.659], [-3.934, 10.002, -11.64], [0.006, 5.904, -11.45], [-4.037, 6.182, -11.448], [0.01, 10.018, -11.37], [-2.016, 6.014, -10.075], [-6.09, 6.267, -10.002], [2.06, 5.784, -9.984], [-1.894, 2.137, -9.887], [-2.117, 9.887, -9.88], [-6.04, 4.066, -8.647], [2.034, 7.975, -8.634], [-2.012, 4.104, -8.51], [-2.003, 7.923, -8.502], [2.0, 4.01, -8.376], [-8.022, 4.014, -7.164], [-4.056, 4.013, -7.141], [0.043, 8.029, -7.138], [-0.055, 4.039, -7.024], [-3.967, 8.002, -7.026], [-0.0, 10.035, -5.722], [-4.017, 5.983, -5.675], [-4.007, 10.052, -5.701], [-0.006, 1.987, -5.7], [0.002, 6.056, -5.674], [2.007, 6.021, -4.257], [-2.007, 2.007, -4.257], [-2.007, 6.021, -4.257], [-2.007, 10.034, -4.257], [-6.021, 6.021, -4.257], [2.007, 8.028, -2.838], [-2.007, 4.014, -2.838], [-2.007, 8.028, -2.838], [-6.021, 4.014, -2.838], [2.007, 4.014, -2.838], [-4.014, 8.028, -1.419], [4.014, 8.028, -1.419], [0.0, 4.014, -1.419], [0.0, 8.028, -1.419], [-4.014, 4.014, -1.419], [-4.014, 10.034, 0.0], [0.0, 2.007, 0.0], [0.0, 6.021, 0.0], [-4.014, 2.007, 0.0], [-4.014, 6.021, 0.0], [-2.007, 6.021, 1.419], [-2.007, 10.034, 1.419], [-6.021, 6.021, 1.419], [2.007, 6.021, 1.419], [-2.007, 2.007, 1.419], [-2.007, 8.028, 2.838], [-6.021, 4.014, 2.838], [2.007, 4.014, 2.838], [2.007, 8.028, 2.838], [-2.007, 4.014, 2.838], [0.0, 4.014, 4.257], [0.0, 8.028, 4.257], [-4.014, 4.014, 4.257], [-4.014, 8.028, 4.257], [0.0, 0.0, 4.257], [-0.029, 6.028, 5.698], [-3.984, 1.998, 5.697], [-4.006, 6.023, 5.695], [-4.013, 10.034, 5.691], [-0.007, 2.003, 5.695], [-1.99, 10.009, 7.069], [1.992, 6.043, 7.07], [-6.02, 6.022, 7.078], [-1.989, 2.073, 7.14], [-2.024, 5.952, 7.14], [-5.815, 3.981, 8.473], [1.803, 4.045, 8.476], [-2.107, 7.996, 8.525], [2.108, 8.056, 8.526], [-2.008, 4.012, 8.682], [0.002, 8.028, 9.792], [-7.755, 4.083, 9.828], [-4.281, 7.961, 9.829], [-0.035, 4.032, 10.165], [-3.982, 3.991, 10.166], [-4.006, 10.034, 11.34], [-4.233, 6.078, 11.452], [0.223, 1.951, 11.454], [0.031, 6.14, 11.588], [-0.027, 9.908, 11.592], [2.198, 8.031, 11.81], [-2.193, 8.009, 11.81], [2.368, 4.808, 13.695], [-2.36, 11.191, 13.72], [-3.21, 5.537, 14.051], [-0.794, 2.445, 14.06], [0.004, 8.008, 14.207], [2.826, 7.635, 14.649], [-2.82, 8.374, 14.649], [-6.012, 5.996, 14.873], [-0.363, 5.177, 14.926], [-3.633, 2.803, 14.932], [-4.014, 10.008, 15.954], [0.862, 3.595, 16.184], [-4.858, 4.382, 16.188], [-1.642, 6.792, 16.175], [1.654, 9.21, 16.181], [-1.237, 9.605, 17.262], [-4.404, 7.225, 17.256], [-7.622, 4.769, 17.259], [1.249, 6.4, 17.261], [-2.0, 3.992, 17.356], [-4.006, 10.011, 18.345], [0.825, 3.583, 18.512], [1.624, 9.193, 18.503], [-1.608, 6.822, 18.499], [-4.824, 4.404, 18.515], [-2.439, 11.186, 19.64], [-5.572, 8.837, 19.641], [-0.787, 2.373, 19.682], [0.007, 8.007, 19.676], [-3.209, 5.613, 19.68], [2.822, 7.591, 20.849], [-0.386, 5.19, 20.85], [-3.614, 2.799, 20.853], [-2.81, 8.421, 20.849], [-6.013, 6.0, 20.855], [-2.398, 11.229, 22.011], [-5.613, 8.8, 22.012], [-0.796, 2.378, 22.032], [0.009, 8.009, 22.029], [-3.2, 5.614, 22.031], [-4.412, 7.212, 23.245], [-7.625, 4.781, 23.242], [1.203, 6.386, 23.223], [-2.003, 3.992, 23.224], [-1.199, 9.621, 23.224], [-1.615, 6.816, 24.4], [-4.822, 4.409, 24.4], [-4.012, 10.013, 24.394], [0.81, 3.58, 24.403], [1.615, 9.204, 24.399], [-4.455, 7.175, 25.616], [-7.579, 4.827, 25.61], [1.217, 6.389, 25.574], [-2.009, 3.997, 25.573], [-1.21, 9.63, 25.575], [-2.832, 8.429, 26.743], [-6.027, 6.01, 26.915], [2.832, 7.603, 26.74], [-0.397, 5.185, 26.745], [-3.625, 2.82, 26.754], [-5.622, 8.797, 27.986], [-0.774, 2.398, 27.977], [-0.0, 8.016, 27.882], [-3.26, 5.604, 27.988], [-2.403, 11.248, 27.988]]}, "structure_relaxed_in_r2scan": {"lattice_angstrom": [[4.014, 8.028, 0.0], [-8.028, 4.014, 0.0], [-2.051, 4.064, 45.381]], "species": ["Si", "Si", "Si", "Si", "Si", "Si", "Si", "Si", "Si", "Si", "Gd", "Gd", "Gd", "Gd", "Gd", "Gd", "Gd", "As", "As", "As", "As", "As", "Al", "Al", "Al", "Al", "Al", "As", "As", "As", "As", "As", "Al", "Al", "Al", "Al", "Al", "As", "As", "As", "As", "As", "Al", "Al", "Al", "Al", "Al", "As", "As", "As", "As", "As", "Al", "Al", "Al", "Al", "Al", "As", "As", "As", "As", "As", "Al", "Al", "Al", "Al", "Al", "As", "As", "As", "As", "As", "Al", "Al", "Al", "Al", "Al", "As", "As", "As", "As", "As", "Al", "Al", "Al", "Al", "Al", "As", "As", "As", "As", "As", "Al", "Al", "Al", "Al", "Al", "As", "As", "As", "As", "As", "Gd", "Gd", "Gd", "Gd", "Gd", "Gd", "Gd", "Si", "Si", "Si", "Si", "Si", "Si", "Si", "Si", "Si", "Si", "Gd", "Gd", "Gd", "Gd", "Gd", "Si", "Si", "Si", "Si", "Si", "Si", "Si", "Si", "Si", "Si", "Gd", "Gd", "Gd", "Gd", "Gd", "Si", "Si", "Si", "Si", "Si", "Si", "Si", "Si", "Si", "Si", "Gd", "Gd", "Gd", "Gd", "Gd", "Si", "Si", "Si", "Si", "Si", "Si", "Si", "Si", "Si", "Si", "Gd", "Gd", "Gd", "Gd", "Gd"], "cartesian_positions_angstrom": [[-6.332, 5.104, -16.235], [2.395, 6.805, -16.225], [-3.112, 7.569, -16.231], [-0.804, 4.345, -16.226], [0.033, 9.973, -16.001], [-4.359, 9.179, -15.062], [0.436, 2.731, -15.054], [-1.959, 5.958, -14.914], [1.215, 8.352, -14.711], [-5.163, 3.57, -14.708], [-3.981, 11.974, -14.209], [-4.764, 6.442, -14.155], [0.841, 5.469, -14.121], [-2.315, 3.163, -13.804], [-1.626, 8.764, -13.783], [1.836, 7.998, -11.829], [-5.814, 4.015, -11.832], [-0.078, 2.031, -11.58], [-3.927, 10.008, -11.57], [0.013, 5.872, -11.408], [-4.033, 6.19, -11.407], [0.013, 10.023, -11.369], [-2.011, 6.016, -10.057], [-6.088, 6.25, -9.969], [2.069, 5.792, -9.956], [-1.925, 2.135, -9.862], [-2.077, 9.895, -9.861], [-6.031, 4.056, -8.611], [2.022, 7.983, -8.603], [-2.012, 4.102, -8.488], [-2.0, 7.931, -8.486], [2.005, 4.009, -8.362], [-8.024, 4.012, -7.168], [-4.051, 4.015, -7.134], [0.038, 8.025, -7.132], [-0.05, 4.035, -7.03], [-3.966, 8.004, -7.032], [-0.0, 10.035, -5.702], [-4.015, 5.989, -5.659], [-4.008, 10.055, -5.686], [-0.005, 1.984, -5.686], [0.002, 6.051, -5.658], [2.007, 6.021, -4.257], [-2.007, 2.007, -4.257], [-2.007, 6.021, -4.257], [-2.007, 10.034, -4.257], [-6.021, 6.021, -4.257], [2.007, 8.028, -2.838], [-2.007, 4.014, -2.838], [-2.007, 8.028, -2.838], [-6.021, 4.014, -2.838], [2.007, 4.014, -2.838], [-4.014, 8.028, -1.419], [4.014, 8.028, -1.419], [0.0, 4.014, -1.419], [0.0, 8.028, -1.419], [-4.014, 4.014, -1.419], [-4.014, 10.034, 0.0], [0.0, 2.007, 0.0], [0.0, 6.021, 0.0], [-4.014, 2.007, 0.0], [-4.014, 6.021, 0.0], [-2.007, 6.021, 1.419], [-2.007, 10.034, 1.419], [-6.021, 6.021, 1.419], [2.007, 6.021, 1.419], [-2.007, 2.007, 1.419], [-2.007, 8.028, 2.838], [-6.021, 4.014, 2.838], [2.007, 4.014, 2.838], [2.007, 8.028, 2.838], [-2.007, 4.014, 2.838], [0.0, 4.014, 4.257], [0.0, 8.028, 4.257], [-4.014, 4.014, 4.257], [-4.014, 8.028, 4.257], [0.0, 0.0, 4.257], [-0.028, 6.028, 5.68], [-3.984, 1.999, 5.68], [-4.008, 6.022, 5.671], [-4.013, 10.034, 5.67], [-0.005, 2.005, 5.671], [-1.994, 10.003, 7.065], [1.995, 6.049, 7.065], [-6.02, 6.019, 7.07], [-1.985, 2.058, 7.128], [-2.029, 5.966, 7.128], [-5.83, 3.981, 8.44], [1.819, 4.043, 8.44], [-2.111, 7.998, 8.498], [2.114, 8.054, 8.499], [-2.007, 4.012, 8.62], [0.002, 8.025, 9.752], [-7.759, 4.07, 9.814], [-4.278, 7.968, 9.813], [-0.034, 4.048, 10.099], [-3.979, 3.974, 10.102], [-4.01, 10.03, 11.327], [-4.223, 6.034, 11.395], [0.208, 1.99, 11.394], [0.05, 6.136, 11.487], [-0.047, 9.911, 11.489], [2.203, 8.063, 11.832], [-2.198, 7.978, 11.831], [2.371, 4.81, 13.736], [-2.358, 11.208, 13.744], [-3.216, 5.534, 14.056], [-0.782, 2.459, 14.062], [0.005, 8.01, 14.197], [2.844, 7.627, 14.663], [-2.834, 8.393, 14.664], [-6.012, 6.002, 14.876], [-0.375, 5.193, 14.969], [-3.622, 2.799, 14.97], [-4.009, 10.016, 15.95], [0.86, 3.604, 16.175], [-4.857, 4.388, 16.176], [-1.659, 6.833, 16.159], [1.673, 9.185, 16.16], [-1.231, 9.614, 17.292], [-4.415, 7.221, 17.294], [-7.611, 4.783, 17.295], [1.244, 6.404, 17.292], [-1.999, 3.995, 17.394], [-4.007, 10.016, 18.375], [0.821, 3.6, 18.519], [1.61, 9.215, 18.496], [-1.595, 6.803, 18.494], [-4.819, 4.391, 18.52], [-2.437, 11.182, 19.666], [-5.576, 8.85, 19.667], [-0.786, 2.372, 19.691], [0.007, 8.009, 19.666], [-3.212, 5.619, 19.691], [2.822, 7.607, 20.851], [-0.385, 5.198, 20.89], [-3.615, 2.795, 20.89], [-2.808, 8.412, 20.852], [-6.013, 6.003, 20.88], [-2.4, 11.235, 22.051], [-5.614, 8.799, 22.051], [-0.799, 2.395, 22.059], [0.007, 8.013, 22.035], [-3.203, 5.6, 22.059], [-4.406, 7.213, 23.267], [-7.626, 4.792, 23.266], [1.209, 6.406, 23.252], [-2.002, 3.996, 23.279], [-1.2, 9.615, 23.253], [-1.61, 6.809, 24.42], [-4.819, 4.402, 24.462], [-4.011, 10.017, 24.429], [0.811, 3.594, 24.463], [1.615, 9.215, 24.422], [-4.447, 7.172, 25.654], [-7.588, 4.836, 25.652], [1.219, 6.383, 25.616], [-2.01, 3.997, 25.637], [-1.214, 9.64, 25.617], [-2.818, 8.412, 26.801], [-6.022, 6.009, 26.949], [2.819, 7.616, 26.797], [-0.403, 5.2, 26.812], [-3.616, 2.803, 26.819], [-5.608, 8.797, 28.024], [-0.775, 2.392, 28.012], [0.0, 8.013, 27.908], [-3.249, 5.606, 28.022], [-2.418, 11.244, 28.027]]}}], "notes_on_the_results": {"notes": ["in cells 1 and 2 the two interfaces together are rich in the semiconductor's anions, as the search could choose among a face's endings and add atoms; a real contact with fewer to draw on could have another barrier", "a negative interface energy may mean that the two crystals gain by reacting, or may come from where a free chemical potential was put in its range. The barrier is that of the arrangements found, and another search could give a different one", "the search could add or remove atoms at the chemical potentials given, as if from a reservoir, and the interface energy includes what that gained; had the two crystals been their only source, with pure elements left over, the same cells would give 0.77 J/m², or less if those elements reacted in turn"]}, "run_times": ["structure search with the learned potential PET-MAD, 2 runs (120 to 169 atoms): 538 to 700 s each on 16 vCPUs (AMD EPYC, Intel Xeon).", "r²SCAN relaxation in our DFT code, 2 runs (120 to 169 atoms): 311 to 858 s each on 16 vCPUs (AMD EPYC).", "r²SCAN single point in our DFT code (120 atoms): 376 s on 16 vCPUs (AMD EPYC).", "r²SCAN single point in our DFT code (169 atoms): 542 s on 60 vCPUs (Intel Xeon)."]}